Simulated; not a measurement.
{"formula": "AsI3", "space_group": "R-3", "property": "an insulator's gap by self-consistent GW, with excitons in the screening", "method": {"name": "QSGW with the vertex, starting from the crystal as relaxed in r²SCAN+rVV10", "program": "VASP 6.6.1; our DFT code", "as_run": ["QSGW with the vertex, by VASP on top of our DFT code's G₀W₀, on the structure that r²SCAN+rVV10 relaxed in our DFT code, without spin–orbit coupling or phonons. Starting from HSE06, the levels and orbitals are iterated in both G and the screening, first plainly and then with the attraction between electrons and holes in the screening."], "by_quantity": ["band gap, least direct gap: QSGW with the vertex"], "in_general": "Quasiparticle self-consistent GW, with a vertex that adds the attraction between electrons and holes to its screening, and so removes most of plain QSGW's excess. A like method missed measured gaps by 0.3 eV on average over 101 crystals (Großmann and colleagues, 2025). Spin–orbit coupling and phonons, which both narrow gaps, are left out. Our DFT code calculates the first step and VASP the further cycles. Our own scripts extrapolate the first step in plane waves and k-points, add the cycles' change, corrected for their coarse mesh, and interpolate onto denser bands.", "caveats": ["The vertex's step is from 4 k-points, with 26 filled bands and 96 empty ones. The numerical error is about ±0.16 eV, its largest part from the vertex's bands and cycles."]}, "notes": ["QSGW with the vertex, by VASP on top of our DFT code's G₀W₀, on the structure that r²SCAN+rVV10 relaxed in our DFT code, without spin–orbit coupling or phonons. Starting from HSE06, the levels and orbitals are iterated in both G and the screening, first plainly and then with the attraction between electrons and holes in the screening.", "The attraction between electrons and holes makes the electrons screen more strongly, and that is what narrows the gap.", "Spin–orbit coupling on I can narrow the gap by tenths of an eV or more where its p or d states form a band edge, above all a degenerate one."], "structure": {"cell": {"a": 7.156, "c": 20.419}, "sites": [["As", "6c", 0, 0, 0.1824], ["I", "18f", 0.0055, 0.3251, 0.7495]], "relaxed_in": "r²SCAN+rVV10", "starting_structure": "a measured one from the Crystallography Open Database"}, "values": {"band_gap_by_QSGW_with_the_vertex_in_eV": 3.16, "least_direct_gap_by_QSGW_with_the_vertex_in_eV": 3.24}, "notes_on_the_results": {"notes": ["Band gap by QSGW with the vertex: 3.16 eV, indirect, from a point near k = (0.14, −0.07, 1.03) to a point near k = (0, 0, 0.67). At their nearest, the two edges' k-points lie 0.17 Å⁻¹ apart. The least direct gap is 3.24 eV, at a point near k = (0.03, 0, 0.83). Other k-points, in another valley or along a flat band, lie so near an edge in energy that whether the gap is direct is too close to tell. Here k is in the reciprocal axes of the conventional cell.", "Between the two edge states HSE06 gives a gap of 2.82 eV, one step of GW from it gives 3.25, QSGW gives 3.45 and QSGW with the vertex gives 3.16."], "on_the_method": {"uncertainty_of_the_calculation": {"band gap": "0.16 eV"}}}, "run_times": {"this_calculation": ["Our DFT code, G₀W₀@HSE06 quasiparticle energies with their ground state (8 atoms, 2×2×2 k-mesh, 751 bands, 100 eV screening cutoff): 49 min on 4 vCPUs (AMD EPYC).", "Our DFT code, G₀W₀@HSE06 quasiparticle energies with their ground state (8 atoms, 16 k-points, 751 bands, 100 eV screening cutoff): 6.7 min on 16 vCPUs (AMD EPYC).", "Our DFT code, G₀W₀@r²SCAN quasiparticle energies with their ground state, 2 runs (8 atoms, 4 k-points): 64 s (751 bands, 100 eV screening cutoff) and 76 s (803 bands, 105 eV screening cutoff) on 4 vCPUs (AMD EPYC).", "Our DFT code, G₀W₀@r²SCAN quasiparticle energies with their ground state (8 atoms, 4 k-points, 1,519 bands, 165 eV screening cutoff): 1.8 min on 16 vCPUs (AMD EPYC).", "Our DFT code, G₀W₀@r²SCAN quasiparticle energies with their ground state (8 atoms, 4 k-points, 2,939 bands, 260 eV screening cutoff): 3.8 min on 60 vCPUs (AMD EPYC).", "Our DFT code, r²SCAN+rVV10 single point with band energies (8 atoms, 50 k-points, bands at 2 k-points): 18 s on 4 vCPUs (AMD EPYC)."]}}